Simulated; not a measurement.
{"formula": "Cs2IrI2Cl4", "space_group": "I4/mmm", "property": "magnetic ordering temperature, exchange couplings and magnons", "method": {"name": "r²SCAN linear response, with a classical Monte Carlo", "program": "The DFT code and UppASD 6.0.2"}, "notes": ["These values belong to the calculated collinear order, which may well not be the real one, and another order would have others.", "The spins are turned slightly, with all the electrons free to relax, and the energy is mapped on E = −Σ J e·e over pairs of unit vectors, so a positive J favours parallel spins.", "The Curie–Weiss temperature is much rougher than an ordering temperature, and can have the wrong sign where couplings compete.", "A coupling's neighbours are the number of such pairs that an atom of its first site has, on average.", "The values leave out spin–orbit coupling.", "The remaining notes are on the crystal's structure and ground state.", "Without a U, r²SCAN+rVV10 can turn an insulating oxide or halide with moments into a metal.", "The magnetic orders were compared without spin–orbit coupling, which is strong on Ir, and can change which is lowest.", "r²SCAN+rVV10 can give a metal moments that are too large, or that the real one lacks, and can choose the wrong order."], "caution": "Some of these results are doubtful; see the notes after them.", "values": {"curie_temperature_K": 75, "mean_field_temperature_K": 104, "curie_weiss_temperature_K": 104, "model_keeps_the_order": true, "magnon_bandwidth_meV": 133, "spin_wave_stiffness_meV_Å2": 362, "exchange_stiffness_pJ_per_m": 0.51, "mean_spins_with_what_they_induce_μB": {"Ir": 1.0}, "chief_couplings": [{"pair": "Ir–Ir", "distance_Å": 7.22, "neighbours": 8, "J_meV": 4.1}, {"pair": "Ir–Ir", "distance_Å": 7.86, "neighbours": 4, "J_meV": -0.3}, {"pair": "Ir–Ir", "distance_Å": 9.22, "neighbours": 2, "J_meV": -0.62}, {"pair": "Ir–Ir", "distance_Å": 11.12, "neighbours": 4, "J_meV": -0.47}, {"pair": "Ir–Ir", "distance_Å": 12.12, "neighbours": 8, "J_meV": -0.29}]}, "structure": {"cell": {"a": 7.862, "c": 9.224}, "sites": [["Cs", "4d", 0, 0.5, 0.25], ["Ir", "2a", 0, 0, 0], ["I", "4e", 0, 0, 0.2877], ["Cl", "8h", 0.2117, 0.2117, 0]], "relaxed_in": "r²SCAN+rVV10", "starting_structure": "a calculated one from the Alexandria database"}, "ground_state": {"method": "r²SCAN+rVV10", "program": "dft", "energy_above_hull_meV_per_atom": 21, "magnetic_order": "ferromagnetic"}, "notes_on_the_results": {"notes": ["An oxide or a halide without a gap is often a false metal, whose couplings can be far from the real crystal's.", "In this calculation it is a metal. The moment on I (0.16 μB) counts as induced, and not as a spin. Induced moments are by Hirshfeld's partitioning.", "All of one atom's couplings add up to: Ir +27.0 meV. The model fades them out between 12 and 24 Å, and each sum is of the faded ones, though the chief couplings are given whole.", "In the model this order is stable against every small turn, so no spiral, canting or other order lies lower.", "Moments this small change their size as they turn, which the model leaves out, so the temperatures may be wrong by a factor of two or more.", "The magnons are from linear spin-wave theory without anisotropy. Their stiffness is the geometric mean of three principal values that run from 320 to 450 meV Å². The higher magnons would be broadened by the electrons' spin flips. The model holds these small moments at a fixed size, so its magnons may be far off.", "The response is on a k-mesh of 343 points, with a smearing of 0.1 eV.", "A metal's distant couplings converge slowly. In our test on 142 metals of up to 16 atoms, by the force theorem, a k-mesh 1.5 times as fine, with the couplings faded out by 36 Å, changed the mean-field temperature by a median 1%. It changed those stiffnesses and magnon speeds that we would give as values by a median 3%, and one in ten by over 14%, and it reversed the order's stability against small turns in 9 of the metals.", "The remaining notes are on the crystal's structure and ground state.", "The gap with spin–orbit coupling isn't given, since it didn't pass our checks.", "The Ir ions lie on a symmetry axis and, by a rough count from the net moment, may have their d level partly filled. Uniform strains that split it led to no clearly lower state, but no run started from a Jahn–Teller distortion that alternates from ion to ion. So r²SCAN+rVV10 could have missed a gap that needs such a distortion, or an order of the orbitals or charges."]}, "run_times": {"this_property": ["r²SCAN single point (9 atoms, 75 k-points, spin-polarised, light settings): 16 s on 4 vCPUs (Intel Xeon).", "r²SCAN single point with exchange couplings (9 atoms, 7×7×7 k-mesh, spin-polarised): 9.2 min on 8 vCPUs (Intel Xeon).", "UppASD, classical Heisenberg Monte Carlo temperature scan with the model's ground state and spin waves (1 spin and 96 couplings per cell, supercells of some thousands of spins): 2.0 min on 2 vCPUs (AMD EPYC).", "Together these used 78 vCPU-minutes."]}}